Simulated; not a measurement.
{"material": "amorphous SiO₂/largely crystalline HfO₂ with an oxide layer of 75% Dy and 25% Ce", "family": "dipole layers between amorphous silica and largely crystalline hafnia", "design": {"dopant": "Ce", "codopant": "Dy", "share": 75}, "added_cations_1e14_per_cm2": {"Ce": 1.81, "Dy": 5.44}, "method": "Learned potentials made this structure. NEP89 quenched the two films, and PET-MAD relaxed them, and then, with every mass set to 25 u, melted the middle of the stack at 5000 K, held it at 3200 K for 4.5 ps, cooled it to 1400 K in 9 ps and then to 100 K, and relaxed it. r²SCAN in our DFT code at 500 eV (PAW, Γ point, dipole correction) then relaxed it for up to 12 steps, towards 0.12 eV/Å. Atoms tagged 0 stayed where the potentials put them, and those tagged 2 moved as one body. The undoped stacks' and crystalline oxides' values were calculated beforehand in our DFT code, with the same PAW files. A threshold shift is the vacuum step of a blank, which is the same stack with a layer of HfO₂, less this stack's. The learned potential is poor for open 4f shells, so it melted Y in place of Dy, and only the DFT relaxation tells the two apart. There Dy is trivalent, with its 4f electrons held in the core, so their levels are left out of the gap.", "check_against_measurements": "This method missed its check: for six elements, differences between mean shifts were 0.32 V off, where 0.25 was allowed and predicting no change gives 0.44. That supports a large change's direction, and not its size. The other quantities are unchecked. No measured shift was compared for Ce. Measured with Dy alone, in other stacks: about −0.25 V from a 1 nm cap, of which an unknown share reached the interface (Van Elshocht et al., Journal of Vacuum Science and Technology B 27, 209, 2009).", "limits": "There is no silicon channel, gate metal or fixed charge, and the layer was put at the interface by hand. The potentials have no explicit long-range electrostatics. PET-MAD's energies favour large dipoles more than r²SCAN's do, so it probably exaggerates differences between layers. The slab's free faces can set its gap. The melt's height is fixed by an assumed volume for each oxide, which the added thickness mostly repeats.", "note": "This is one small glass. Its step scatters from glass to glass by 0.6 to 1.2 V, depending on the layer, so only the mean of many is a prediction. A state's shares are as our DFT code divides it among the atoms, and another division would give other shares.", "caution": "Some of these results are doubtful; see the notes after them.", "zero_of_the_shifts": "The blank only adds HfO₂ to HfO₂, which should shift nothing, yet its vacuum step lies 0.26 ± 0.05 V from that of the stack with no layer, for an unknown cause. So the zero of these shifts is unsure by about that much, and those from the blank were mostly more negative than the measured ones.", "threshold_shift_of_all_cells_V": {"mean": -0.515, "standard_error": 0.065, "cells": 123, "mean_from_the_stack_with_no_layer": -0.246}, "r2SCAN": {"vacuum_step_hafnia_less_silica_eV": -1.404, "slab_gap_eV": 1.795, "highest_filled_state_shares": {"Si": 0.0, "O": 0.93, "Hf": 0.03, "Dy": 0.01, "Ce": 0.03}, "lowest_empty_state_shares": {"Si": 0.0, "O": 0.04, "Hf": 0.0, "Dy": 0.0, "Ce": 0.96}, "threshold_shift_V": -0.379, "largest_force_left_eV_per_angstrom": 0.073, "dopants": {"Ce": {"effective_coordination_number": 5.86, "oxygen_bond_angstrom": 2.276, "share_of_its_oxygens_on_Si": 0.17, "share_of_its_oxygens_on_Hf": 0.92}, "Dy": {"effective_coordination_number": 5.37, "oxygen_bond_angstrom": 2.262, "share_of_its_oxygens_on_Si": 0.44, "share_of_its_oxygens_on_Hf": 0.63}}, "Si_O_Si_bridges": 42, "oxygens_on_one_Si": 13, "O_O_bonds": 0}, "structure_from_the_learned_potentials": {"cell_angstrom": [10.5, 10.5, 29.0], "elements": "Si Si Si O O Si O Si O O O O O Si O Si O Si O O O Si O O Si O O O O O Si Si Si O Si Si O Si O O O O Si O Si O O O O O Si Si O O O Si Si O O O Si O O Si O O O O O O O O O O Hf O Hf Hf Hf O O Hf O O O O O O Hf Hf O Hf Hf O O Hf Hf O O Hf Hf Hf O O O Hf O Hf O Hf Hf O O O O O Hf O O Hf O O O O O O O O O O Hf O O O O O Hf O O Hf O O O Hf O O O Dy Dy O O O Ce O O Dy O Ce O O Dy Dy O Dy O", "tags": "011111111000010101011101111100100011001111100111110000000001000010010111211122221121122112212122121221212111221211121122111121211211222121222221111111111111111111111", "positions_angstrom": [[6.223, 4.49, 6.525], [5.713, 4.204, 9.53], [8.189, 2.766, 10.645], [4.476, 3.453, 10.236], [6.297, 7.619, 12.989], [1.626, 5.643, 10.827], [0.972, 4.78, 9.589], [6.465, 1.664, 16.733], [6.448, 5.155, 12.832], [4.187, 0.811, 5.874], [7.568, 8.087, 5.976], [6.368, 3.982, 8.053], [7.666, 4.291, 5.777], [3.159, 9.414, 12.662], [9.73, 7.758, 7.457], [2.048, 1.627, 13.412], [4.166, 2.169, 8.068], [6.062, 9.052, 12.027], [9.373, 4.705, 7.711], [8.37, 2.595, 12.244], [2.464, 0.042, 13.576], [10.225, 7.296, 12.534], [4.89, 8.663, 6.329], [0.582, 6.022, 12.04], [7.266, 6.438, 12.302], [5.245, 5.75, 9.507], [4.736, 9.802, 12.598], [6.661, 9.521, 10.563], [3.679, 10.112, 8.168], [10.27, 10.38, 7.185], [7.317, 10.402, 9.405], [9.988, 9.17, 8.198], [6.169, 7.696, 6.785], [6.127, 0.39, 8.35], [5.981, 7.158, 9.828], [4.187, 2.288, 11.36], [9.416, 6.224, 5.428], [9.2, 7.764, 5.922], [9.518, 3.22, 9.886], [2.663, 2.141, 11.969], [3.076, 7.971, 13.426], [1.961, 7.072, 10.11], [1.35, 8.531, 10.345], [8.571, 9.499, 8.876], [10.389, 3.931, 8.724], [5.024, 7.838, 10.966], [7.966, 1.205, 10.161], [7.001, 3.8, 10.423], [2.39, 9.422, 11.206], [7.312, 6.727, 10.692], [9.216, 4.729, 6.081], [3.746, 9.859, 6.548], [6.428, 7.874, 8.408], [5.076, 3.48, 5.919], [2.205, 9.547, 6.007], [0.645, 10.102, 5.851], [0.906, 2.618, 6.182], [0.977, 9.071, 8.819], [0.717, 1.18, 5.38], [4.418, 0.949, 10.405], [3.995, 2.358, 6.448], [5.842, 6.102, 6.487], [2.51, 2.918, 6.056], [4.596, 0.791, 8.831], [2.707, 2.487, 14.616], [0.59, 2.769, 7.802], [10.373, 3.712, 5.505], [0.417, 1.601, 13.584], [10.183, 8.895, 5.156], [5.243, 2.426, 12.538], [7.304, 9.794, 12.92], [2.906, 5.111, 11.594], [9.86, 4.679, 22.022], [3.827, 10.333, 16.463], [8.259, 4.385, 17.385], [7.294, 4.592, 15.614], [1.111, 0.544, 22.314], [6.36, 8.452, 23.411], [2.856, 3.205, 23.414], [6.36, 9.926, 22.022], [1.389, 1.024, 16.477], [8.487, 9.984, 18.422], [6.359, 1.953, 21.829], [2.749, 3.393, 17.662], [8.002, 3.347, 19.242], [4.608, 1.909, 23.787], [1.109, 1.914, 23.787], [4.986, 0.699, 20.195], [6.059, 2.446, 19.857], [9.859, 3.207, 23.414], [2.861, 9.929, 22.028], [9.724, 7.184, 19.619], [6.356, 3.204, 23.413], [0.794, 3.549, 19.53], [1.11, 7.162, 23.787], [9.862, 8.456, 23.416], [3.238, 1.84, 16.407], [2.86, 1.956, 21.828], [4.41, 3.361, 20.077], [4.609, 0.542, 22.313], [4.607, 5.79, 22.307], [6.256, 6.373, 15.902], [6.362, 7.202, 21.825], [1.019, 0.966, 20.15], [8.105, 1.909, 23.785], [10.074, 7.675, 15.926], [10.43, 8.067, 13.947], [1.234, 10.292, 18.15], [8.11, 7.159, 23.78], [1.109, 5.795, 22.311], [6.385, 6.794, 19.634], [1.105, 4.356, 23.84], [8.141, 0.755, 20.086], [10.062, 3.805, 16.785], [1.17, 8.787, 16.669], [4.608, 4.35, 23.835], [9.774, 2.214, 19.758], [1.119, 6.371, 19.929], [9.865, 1.958, 21.83], [2.86, 8.454, 23.414], [2.598, 9.048, 19.027], [8.775, 6.61, 12.743], [4.615, 5.946, 20.24], [7.872, 2.418, 16.809], [8.108, 4.351, 23.836], [8.185, 5.961, 20.234], [9.862, 9.928, 22.027], [5.458, 2.046, 17.946], [7.786, 8.283, 19.192], [6.358, 4.676, 22.022], [2.596, 2.574, 19.673], [9.894, 1.033, 18.109], [4.611, 7.157, 23.78], [2.858, 7.206, 21.827], [9.87, 7.208, 21.828], [10.232, 9.059, 19.06], [8.108, 5.791, 22.309], [5.468, 8.206, 16.253], [2.856, 4.678, 22.025], [8.109, 0.54, 22.314], [4.612, 9.599, 23.838], [8.108, 9.6, 23.839], [1.112, 9.604, 23.844], [3.083, 7.219, 19.643], [7.984, 7.342, 15.442], [5.554, 1.912, 15.439], [1.2, 6.367, 15.798], [1.258, 5.035, 17.639], [9.098, 0.583, 12.689], [2.923, 1.03, 18.48], [6.622, 5.813, 17.851], [6.812, 0.087, 17.16], [3.004, 7.666, 15.866], [4.468, 6.039, 14.981], [9.652, 6.315, 17.754], [6.754, 3.06, 13.834], [8.293, 1.052, 14.572], [4.661, 10.03, 18.345], [9.081, 9.449, 16.499], [4.984, 8.217, 19.384], [9.96, 1.782, 15.856], [7.181, 9.414, 15.165], [10.467, 8.444, 11.322], [4.29, 6.197, 12.747], [3.016, 6.498, 17.793]]}, "structure_after_r2SCAN": {"cell_angstrom": [10.5, 10.5, 29.0], "elements": "Si Si Si O O Si O Si O O O O O Si O Si O Si O O O Si O O Si O O O O O Si Si Si O Si Si O Si O O O O Si O Si O O O O O Si Si O O O Si Si O O O Si O O Si O O O O O O O O O O Hf O Hf Hf Hf O O Hf O O O O O O Hf Hf O Hf Hf O O Hf Hf O O Hf Hf Hf O O O Hf O Hf O Hf Hf O O O O O Hf O O Hf O O O O O O O O O O Hf O O O O O Hf O O Hf O O O Hf O O O Dy Dy O O O Ce O O Dy O Ce O O Dy Dy O Dy O", "tags": "011111111000010101011101111100100011001111100111110000000001000010010111211122221121122112212122121221212111221211121122111121211211222121222221111111111111111111111", "positions_angstrom": [[6.223, 4.49, 6.525], [5.743, 4.226, 9.522], [8.205, 2.756, 10.608], [4.479, 3.482, 10.154], [6.417, 7.681, 12.976], [1.681, 5.634, 10.768], [0.983, 4.795, 9.546], [6.692, 1.714, 16.502], [6.507, 5.217, 12.737], [4.187, 0.811, 5.874], [7.568, 8.087, 5.976], [6.368, 3.982, 8.053], [7.666, 4.291, 5.777], [3.228, 9.449, 12.568], [9.73, 7.758, 7.457], [2.117, 1.674, 13.27], [4.166, 2.169, 8.068], [6.125, 9.09, 11.999], [9.373, 4.705, 7.711], [8.435, 2.59, 12.197], [2.519, 0.09, 13.452], [10.301, 7.306, 12.448], [4.89, 8.663, 6.329], [0.646, 6.023, 11.979], [7.35, 6.496, 12.253], [5.295, 5.771, 9.559], [4.806, 9.841, 12.568], [6.64, 9.509, 10.5], [3.679, 10.112, 8.168], [10.27, 10.38, 7.185], [7.319, 10.408, 9.38], [9.988, 9.17, 8.198], [6.169, 7.696, 6.785], [6.127, 0.39, 8.35], [6.027, 7.187, 9.83], [4.206, 2.344, 11.292], [9.416, 6.224, 5.428], [9.2, 7.764, 5.922], [9.54, 3.208, 9.876], [2.66, 2.173, 11.808], [3.143, 7.994, 13.302], [2.043, 7.07, 10.071], [1.414, 8.524, 10.298], [8.571, 9.499, 8.876], [10.389, 3.931, 8.724], [5.067, 7.831, 10.988], [7.981, 1.196, 10.146], [7.022, 3.796, 10.416], [2.466, 9.441, 11.113], [7.389, 6.798, 10.649], [9.216, 4.729, 6.081], [3.746, 9.859, 6.548], [6.428, 7.874, 8.408], [5.076, 3.48, 5.919], [2.205, 9.547, 6.007], [0.645, 10.102, 5.851], [0.906, 2.618, 6.182], [0.977, 9.071, 8.819], [0.717, 1.18, 5.38], [4.486, 0.973, 10.404], [3.995, 2.358, 6.448], [5.842, 6.102, 6.487], [2.51, 2.918, 6.056], [4.596, 0.791, 8.831], [2.823, 2.56, 14.424], [0.59, 2.769, 7.802], [10.373, 3.712, 5.505], [0.496, 1.665, 13.438], [10.183, 8.895, 5.156], [5.232, 2.548, 12.482], [7.396, 9.853, 12.802], [2.947, 5.077, 11.53], [10.136, 4.739, 21.75], [4.023, 10.35, 16.195], [8.481, 4.462, 17.143], [7.45, 4.651, 15.397], [1.387, 0.604, 22.043], [6.636, 8.513, 23.14], [3.132, 3.266, 23.142], [6.636, 9.986, 21.751], [1.606, 1.064, 16.256], [8.744, 10.048, 18.213], [6.635, 2.014, 21.558], [2.997, 3.428, 17.417], [8.276, 3.413, 18.984], [4.884, 1.969, 23.515], [1.386, 1.974, 23.515], [5.251, 0.755, 19.93], [6.325, 2.495, 19.596], [10.135, 3.268, 23.143], [3.137, 9.989, 21.757], [9.984, 7.247, 19.38], [6.632, 3.265, 23.142], [1.073, 3.599, 19.286], [1.386, 7.222, 23.516], [10.139, 8.517, 23.144], [3.469, 1.866, 16.164], [3.136, 2.017, 21.557], [4.685, 3.414, 19.827], [4.885, 0.602, 22.042], [4.883, 5.851, 22.036], [6.425, 6.425, 15.717], [6.639, 7.263, 21.553], [1.287, 1.017, 19.882], [8.381, 1.97, 23.514], [10.258, 7.702, 15.778], [10.53, 8.129, 13.814], [1.488, 10.347, 17.908], [8.386, 7.22, 23.509], [1.385, 5.856, 22.04], [6.645, 6.876, 19.392], [1.382, 4.416, 23.569], [8.397, 0.836, 19.844], [10.285, 3.865, 16.554], [1.35, 8.84, 16.447], [4.884, 4.411, 23.564], [10.041, 2.294, 19.494], [1.376, 6.416, 19.667], [10.142, 2.019, 21.559], [3.136, 8.515, 23.142], [2.871, 9.047, 18.67], [8.864, 6.608, 12.679], [4.887, 5.992, 19.973], [8.078, 2.502, 16.553], [8.384, 4.412, 23.565], [8.447, 6.022, 19.975], [10.138, 9.989, 21.756], [5.682, 2.116, 17.698], [8.036, 8.352, 18.963], [6.635, 4.736, 21.75], [2.88, 2.61, 19.407], [10.131, 1.101, 17.863], [4.887, 7.218, 23.509], [3.134, 7.266, 21.556], [10.146, 7.268, 21.556], [10.485, 9.123, 18.839], [8.384, 5.851, 22.038], [5.676, 8.259, 16.163], [3.132, 4.739, 21.754], [8.385, 0.601, 22.042], [4.888, 9.659, 23.567], [8.384, 9.661, 23.568], [1.388, 9.665, 23.572], [3.346, 7.255, 19.386], [8.163, 7.374, 15.312], [5.74, 1.917, 15.227], [1.398, 6.424, 15.605], [1.498, 5.062, 17.418], [9.208, 0.582, 12.566], [3.194, 1.061, 18.225], [6.859, 5.858, 17.636], [7.049, 0.158, 16.968], [3.188, 7.741, 15.695], [4.599, 6.138, 14.833], [9.876, 6.354, 17.533], [6.851, 3.144, 13.682], [8.477, 0.984, 14.468], [4.929, 10.045, 18.077], [9.28, 9.479, 16.317], [5.221, 8.282, 19.2], [10.165, 1.845, 15.642], [7.382, 9.439, 15.028], [10.522, 8.44, 11.238], [4.353, 6.213, 12.609], [3.272, 6.494, 17.562]]}, "notes_on_the_results": {"known_limit": "Where our DFT code holds a lanthanide's 4f shell in the core, it uses pslibrary's PAW files with an added f projector. That projector was set by agreement with VASP, so a repeat in VASP isn't wholly independent. "}, "run_times": ["melt and quench of 2 cells with the learned potential PET-MAD, 64 runs (165 atoms): 2,135 to 6,013 s each on 4 vCPUs (AMD EPYC, Intel Xeon).", "r²SCAN relaxation in our DFT code, 128 runs (165 atoms): 300 to 4,334 s each on 16 vCPUs (AMD EPYC, Intel Xeon).", "HSE06 single point in our DFT code, 4 runs (165 atoms): 596 to 1,143 s each on 16 vCPUs (AMD EPYC, Intel Xeon)."]}